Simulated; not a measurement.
{"formula": "Ti2Rh", "space_group": "I4/mmm", "property": "surface energy and work function", "of": {"face": "(0 0 1)", "terminations": ["Rh, with Ti at 1.59 Å beneath it as cut", "Ti, with Ti at 1.73 Å beneath it as cut"]}, "method": {"name": "r²SCAN on a slab", "program": "dft", "known_error": "In our r²SCAN tests, work functions were 0.2 eV too low on average and up to 0.7 (37 faces of 16 crystals), and five elements' mean surface energies within 21% of measurement; compounds' are untested."}, "notes": ["The surface stress is rough: in our test on one face of a metal, it went from 0.8 to 1.9 N/m with the mesh and the thickness.", "The cut breaks 53.8 Ti–Rh (2.68 to 3.32 Å) and 10.8 Ti–Ti (3.17 Å) bonds per nm², for the two new faces together.", "The slab's two sides differ, so its energy and stress are their means, and any pair of numbers is in the order of the terminations.", "The slab is bare and stoichiometric. A learned potential (PET-OMat) chose its cut and starting positions, from which r²SCAN relaxed it, with its middle held. A reconstruction may have been missed, and no other thickness was tried."], "values": {"mean_surface_energy_J_per_m2": 2.51, "work_function_eV": [4.02, 3.54], "mean_tensile_surface_stress_averaged_over_directions_N_per_m": 1.1, "outer_atoms_move_out_from_slab_middle_A": [{"Rh": -0.31}, {"Ti": -0.01}]}, "structure": {"cell": {"a": 3.049, "c": 9.808}, "sites": [["Ti", "4e", 0, 0, 0.3384], ["Rh", "2a", 0, 0, 0]], "relaxed_in": "r²SCAN", "starting_structure": "a calculated one from the Materials Project", "slab": {"atoms": 9, "thickness_A": 14.7, "surface_cell": {"a": 3.05, "b": 3.05, "gamma": 90.0}}}, "ground_state": {"method": "r²SCAN", "program": "dft", "energy_above_hull_meV_per_atom": 0, "magnetic_order": "none"}, "notes_on_the_results": {"notes": ["Another cut of this face gives 2.36 J/m²."]}, "run_times": {"this_property": ["The learned potential PET-OMat, screening and relaxations of candidate slabs, 3 runs (at most 112 atoms): from 20 s (1 face) to 54 s (13 faces) on 16 vCPUs (Intel Xeon), summing to 95 s.", "r²SCAN relaxation in a fixed cell, 3 runs (cell with vacuum, 4 steps): from 87 s (21 atoms, 81 k-points) to 1.7 min (15 atoms, 84 k-points) on 16 vCPUs, summing to 4.7 min.", "r²SCAN relaxation in a fixed cell (9 atoms, 144 k-points, cell with vacuum, 4 steps): 1.9 min on 4 vCPUs (Intel Xeon).", "r²SCAN single point, 4 runs: from 24 s (6 atoms, 2,366 k-points) to 53 s (21 atoms, 169 k-points, cell with vacuum) on 16 vCPUs, summing to 2.9 min.", "r²SCAN single point, 4 runs: from 45 s (3 atoms, 4,536 k-points) to 76 s (3 atoms, 4,554 k-points) on 4 vCPUs (Intel Xeon), summing to 4.0 min.", "Together these used 2.8 vCPU-hours.", "These runs were for 4 cuts of its faces together."]}}